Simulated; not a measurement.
{"material": "amorphous SiO₂/largely crystalline HfO₂ with an oxide layer of 50% Ga and 50% In", "family": "dipole layers between amorphous silica and largely crystalline hafnia", "design": {"dopant": "Ga", "codopant": "In", "share": 50}, "added_cations_1e14_per_cm2": {"Ga": 3.63, "In": 3.63}, "method": "Learned potentials made this structure. NEP89 quenched the two films, and PET-MAD relaxed them, and then, with every mass set to 25 u, melted the middle of the stack at 5000 K, held it at 3200 K for 4.5 ps, cooled it to 1400 K in 9 ps and then to 100 K, and relaxed it. r²SCAN at 500 eV (PAW, Γ point, dipole correction) then relaxed it for up to 12 steps, towards 0.12 eV/Å. Atoms tagged 0 stayed where the potentials put them, and those tagged 2 moved as one body. The undoped stacks' and crystalline oxides' values were calculated beforehand in the DFT code, with the same PAW files. A threshold shift is the vacuum step of a blank, which is the same stack with a layer of HfO₂, less this stack's.", "check_against_measurements": "This method missed its check: for six elements, differences between mean shifts were 0.32 V off, where 0.25 was allowed and predicting no change gives 0.44. That supports a large change's direction, and not its size. The other quantities are unchecked. No measured shift was compared for Ga. No measured shift was compared for In.", "limits": "There is no silicon channel, gate metal or fixed charge, and the layer was put at the interface by hand. The potentials have no explicit long-range electrostatics. PET-MAD's energies favour large dipoles more than r²SCAN's do, so it probably exaggerates differences between layers. The slab's free faces can set its gap. The melt's height is fixed by an assumed volume for each oxide, which the added thickness mostly repeats.", "note": "This is one small glass. Its step scatters from glass to glass by 0.6 to 1.2 V, depending on the layer, so only the mean of many is a prediction. A state's shares are as the DFT code divides it among the atoms, and another division would give other shares.", "zero_of_the_shifts": "The blank only adds HfO₂ to HfO₂, which should shift nothing, yet its vacuum step lies 0.26 ± 0.05 V from that of the stack with no layer, for an unknown cause. So the zero of these shifts is unsure by about that much, and those from the blank were mostly more negative than the measured ones. This layer's mean shift is negative from the blank and positive from the stack with no layer, so the calculation doesn't show which way it moves a threshold.", "threshold_shift_of_all_cells_V": {"mean": -0.091, "standard_error": 0.069, "cells": 128, "mean_from_the_stack_with_no_layer": 0.173}, "r2SCAN": {"vacuum_step_hafnia_less_silica_eV": -0.801, "slab_gap_eV": 3.327, "highest_filled_state_shares": {"O": 0.94, "Si": 0.01, "Hf": 0.0, "In": 0.0, "Ga": 0.05}, "lowest_empty_state_shares": {"O": 0.55, "Si": 0.05, "Hf": 0.04, "In": 0.32, "Ga": 0.04}, "threshold_shift_V": -0.888, "largest_force_left_eV_per_angstrom": 0.093, "dopants": {"Ga": {"effective_coordination_number": 3.82, "oxygen_bond_angstrom": 1.834, "share_of_its_oxygens_on_Si": 0.46, "share_of_its_oxygens_on_Hf": 0.46}, "In": {"effective_coordination_number": 4.49, "oxygen_bond_angstrom": 2.109, "share_of_its_oxygens_on_Si": 0.47, "share_of_its_oxygens_on_Hf": 0.67}}, "Si_O_Si_bridges": 42, "oxygens_on_one_Si": 12, "O_O_bonds": 0}, "structure_from_the_learned_potentials": {"cell_angstrom": [10.5, 10.5, 29.0], "elements": "O O O O O O O O O Si O O Si Si O Si Si Si O O O O O O O Si O O O O O Si O O O O O O O O O O Si Si Si O Si O O O Si O O O Si Si O O Si Si Si O Si O Si Si O O Si O Si Si O Hf O O O O O O O Hf Hf O O O Hf Hf O Hf O O O Hf Hf O Hf O O O Hf O O O O O O Hf O O O O Hf O O Hf O Hf Hf O O O O Hf O Hf O O O O O Hf O Hf Hf O Hf Hf O Hf O Hf O O In O O O O O Ga O In Ga Ga In Ga O O O O In O O", "tags": "10010001001010111010110111011000110111100011001000000010111011111011000022212112122111212112221111111212121121222111112212211211122222122122212211111111111111111111", "positions_angstrom": [[4.392, 3.071, 9.207], [7.977, 2.748, 7.021], [0.426, 9.484, 7.604], [2.29, 10.12, 11.552], [2.584, 2.646, 5.894], [4.185, 0.449, 6.355], [9.515, 9.741, 5.417], [1.619, 5.813, 10.054], [2.039, 4.202, 7.92], [7.746, 1.691, 8.217], [0.251, 1.031, 11.376], [6.371, 1.012, 7.76], [3.258, 1.844, 9.275], [0.568, 9.525, 5.977], [5.274, 4.598, 13.724], [5.126, 4.515, 9.568], [1.534, 6.075, 11.645], [9.56, 9.828, 8.391], [6.417, 10.134, 10.392], [1.297, 8.131, 5.48], [8.64, 5.825, 10.376], [4.125, 0.589, 9.746], [8.597, 4.931, 5.78], [9.778, 9.439, 12.794], [7.437, 2.1, 9.747], [1.242, 4.061, 16.038], [0.085, 3.268, 6.392], [7.505, 5.705, 12.602], [5.269, 4.928, 11.171], [8.351, 9.051, 7.636], [9.152, 0.88, 8.221], [5.559, 10.349, 7.013], [2.34, 1.736, 13.099], [10.395, 6.317, 12.164], [2.138, 6.81, 7.656], [2.329, 2.208, 10.544], [9.678, 9.505, 10.0], [5.647, 8.318, 15.391], [2.228, 4.964, 12.51], [9.245, 4.48, 8.364], [2.243, 1.184, 8.046], [7.773, 6.522, 7.731], [8.944, 5.367, 11.913], [3.168, 8.836, 11.896], [9.147, 3.828, 6.855], [1.614, 5.299, 5.597], [4.631, 7.863, 14.191], [8.038, 7.598, 5.394], [1.598, 0.23, 5.644], [6.657, 4.666, 8.991], [1.607, 3.85, 6.402], [4.051, 5.562, 8.914], [10.165, 6.702, 6.76], [6.602, 9.758, 5.873], [6.985, 1.069, 10.925], [1.216, 6.734, 6.32], [10.146, 3.815, 15.614], [5.376, 7.048, 12.977], [4.979, 9.74, 9.773], [2.69, 1.112, 6.477], [5.884, 5.568, 12.569], [2.074, 7.591, 12.043], [9.683, 10.343, 11.411], [4.205, 8.613, 10.658], [1.816, 1.167, 11.706], [8.066, 5.465, 8.911], [6.032, 1.791, 11.966], [8.317, 0.627, 11.71], [8.619, 6.443, 6.358], [5.19, 9.317, 8.245], [2.451, 5.576, 8.668], [8.099, 9.102, 6.024], [5.466, 3.969, 21.788], [3.996, 7.47, 23.176], [2.7, 2.223, 23.551], [7.426, 2.806, 14.534], [5.143, 9.219, 23.601], [6.968, 5.928, 19.812], [1.722, 7.722, 17.703], [7.996, 3.971, 21.598], [8.983, 2.138, 18.999], [6.582, 5.719, 22.079], [1.332, 2.222, 22.076], [1.303, 2.23, 20.013], [6.787, 7.729, 17.683], [4.941, 2.428, 16.638], [1.333, 9.221, 22.074], [9.332, 5.597, 16.535], [10.394, 2.219, 23.602], [2.367, 0.59, 19.375], [1.512, 3.826, 17.597], [2.701, 9.224, 23.548], [2.7, 5.725, 23.55], [3.996, 0.469, 23.178], [8.015, 3.814, 19.419], [4.263, 0.099, 18.816], [5.358, 1.952, 18.491], [1.794, 9.178, 19.96], [9.212, 4.959, 18.412], [6.662, 0.336, 17.885], [5.461, 5.918, 18.239], [2.746, 7.471, 21.591], [9.382, 7.41, 17.562], [5.141, 5.719, 23.601], [3.626, 2.479, 19.219], [7.95, 5.722, 23.555], [6.341, 3.885, 18.255], [5.179, 9.37, 17.487], [0.216, 3.972, 21.789], [6.934, 9.157, 19.969], [0.217, 7.472, 21.788], [10.394, 9.221, 23.601], [9.247, 7.471, 23.181], [10.065, 1.482, 14.158], [6.683, 2.079, 20.033], [5.934, 3.926, 15.623], [7.534, 5.065, 16.072], [0.17, 9.148, 17.305], [3.995, 3.969, 23.179], [7.996, 0.471, 21.597], [9.361, 9.46, 18.974], [7.952, 2.223, 23.556], [7.998, 7.47, 21.597], [2.265, 3.967, 19.416], [1.393, 5.78, 19.97], [6.583, 2.221, 22.081], [3.796, 5.44, 19.228], [4.368, 7.783, 18.466], [3.93, 9.069, 13.31], [2.746, 0.471, 21.592], [5.468, 0.471, 21.789], [9.249, 0.47, 23.18], [0.217, 0.471, 21.785], [1.331, 5.723, 22.075], [2.64, 7.324, 19.466], [5.143, 2.22, 23.606], [6.584, 9.221, 22.078], [8.067, 0.452, 19.43], [5.47, 7.47, 21.788], [9.246, 3.97, 23.183], [7.952, 9.223, 23.554], [8.104, 7.679, 19.29], [2.743, 3.971, 21.595], [10.393, 5.721, 23.604], [3.408, 3.514, 13.259], [9.203, 9.656, 15.929], [4.752, 2.175, 14.233], [1.086, 5.696, 15.818], [1.045, 8.535, 15.364], [9.401, 3.956, 12.485], [9.223, 3.054, 14.095], [9.015, 6.922, 14.834], [7.673, 8.222, 15.716], [6.374, 1.444, 13.732], [2.17, 7.199, 15.993], [3.348, 1.371, 15.521], [8.994, 0.112, 14.339], [2.385, 3.269, 15.213], [3.47, 6.96, 14.821], [4.872, 5.357, 16.499], [1.322, 0.224, 17.716], [0.037, 7.794, 13.76], [3.884, 10.076, 16.19], [7.191, 10.401, 14.267]]}, "structure_after_r2SCAN": {"cell_angstrom": [10.5, 10.5, 29.0], "elements": "O O O O O O O O O Si O O Si Si O Si Si Si O O O O O O O Si O O O O O Si O O O O O O O O O O Si Si Si O Si O O O Si O O O Si Si O O Si Si Si O Si O Si Si O O Si O Si Si O Hf O O O O O O O Hf Hf O O O Hf Hf O Hf O O O Hf Hf O Hf O O O Hf O O O O O O Hf O O O O Hf O O Hf O Hf Hf O O O O Hf O Hf O O O O O Hf O Hf Hf O Hf Hf O Hf O Hf O O In O O O O O Ga O In Ga Ga In Ga O O O O In O O", "tags": "10010001001010111010110111011000110111100011001000000010111011111011000022212112122111212112221111111212121121222111112212211211122222122122212211111111111111111111", "positions_angstrom": [[4.369, 3.069, 9.202], [7.977, 2.748, 7.021], [0.426, 9.484, 7.604], [2.173, 10.026, 11.369], [2.584, 2.646, 5.894], [4.185, 0.449, 6.355], [9.515, 9.741, 5.417], [1.55, 5.789, 9.998], [2.039, 4.202, 7.92], [7.746, 1.691, 8.217], [0.193, 1.016, 11.408], [6.371, 1.012, 7.76], [3.248, 1.84, 9.282], [0.568, 9.525, 5.977], [5.165, 4.602, 13.691], [5.121, 4.51, 9.56], [1.455, 6.031, 11.59], [9.56, 9.828, 8.391], [6.387, 10.156, 10.397], [1.297, 8.131, 5.48], [8.614, 5.842, 10.367], [4.112, 0.584, 9.742], [8.597, 4.931, 5.78], [9.61, 9.381, 12.743], [7.412, 2.135, 9.72], [1.08, 4.084, 15.804], [0.085, 3.268, 6.392], [7.417, 5.7, 12.554], [5.21, 4.918, 11.153], [8.351, 9.051, 7.636], [9.152, 0.88, 8.221], [5.559, 10.349, 7.013], [2.366, 1.549, 13.056], [10.334, 6.249, 12.136], [2.138, 6.81, 7.656], [2.302, 2.168, 10.549], [9.642, 9.511, 9.994], [5.489, 8.342, 15.295], [2.132, 4.874, 12.4], [9.245, 4.48, 8.364], [2.243, 1.184, 8.046], [7.773, 6.522, 7.731], [8.859, 5.329, 11.897], [3.088, 8.782, 11.776], [9.147, 3.828, 6.855], [1.614, 5.299, 5.597], [4.482, 7.895, 14.092], [8.038, 7.598, 5.394], [1.598, 0.23, 5.644], [6.657, 4.666, 8.991], [1.607, 3.85, 6.402], [4.051, 5.562, 8.914], [10.165, 6.702, 6.76], [6.602, 9.758, 5.873], [6.931, 1.114, 10.896], [1.216, 6.734, 6.32], [9.967, 3.788, 15.471], [5.275, 7.05, 12.929], [4.964, 9.736, 9.768], [2.69, 1.112, 6.477], [5.799, 5.565, 12.556], [2.046, 7.519, 11.956], [9.6, 10.343, 11.412], [4.176, 8.576, 10.584], [1.77, 1.069, 11.653], [8.066, 5.465, 8.911], [5.95, 1.886, 11.872], [8.27, 0.698, 11.672], [8.619, 6.443, 6.358], [5.19, 9.317, 8.245], [2.451, 5.576, 8.668], [8.099, 9.102, 6.024], [5.048, 3.874, 21.605], [3.578, 7.375, 22.992], [2.282, 2.128, 23.367], [7.271, 2.815, 14.54], [4.725, 9.124, 23.418], [6.578, 5.781, 19.64], [1.32, 7.578, 17.567], [7.578, 3.876, 21.415], [8.613, 2.015, 18.845], [6.164, 5.624, 21.896], [0.914, 2.127, 21.892], [0.909, 2.157, 19.814], [6.407, 7.615, 17.6], [4.418, 2.385, 16.543], [0.915, 9.126, 21.89], [9.084, 5.457, 16.445], [9.976, 2.124, 23.419], [1.99, 0.506, 19.219], [1.327, 3.854, 17.37], [2.283, 9.129, 23.365], [2.282, 5.63, 23.366], [3.578, 0.374, 22.995], [7.643, 3.691, 19.237], [3.856, 0.002, 18.587], [4.937, 1.825, 18.323], [1.383, 9.079, 19.772], [8.916, 4.802, 18.307], [6.286, 0.249, 17.702], [5.097, 5.865, 18.08], [2.328, 7.376, 21.408], [8.993, 7.286, 17.434], [4.723, 5.624, 23.418], [3.281, 2.37, 19.189], [7.532, 5.627, 23.371], [6.052, 3.724, 17.939], [4.841, 9.279, 17.282], [-0.202, 3.877, 21.606], [6.518, 9.065, 19.801], [-0.201, 7.377, 21.605], [9.976, 9.126, 23.418], [8.829, 7.376, 22.998], [9.857, 1.364, 14.155], [6.285, 2.001, 19.846], [5.672, 3.822, 15.636], [7.228, 5.161, 16.024], [-0.153, 9.056, 17.212], [3.577, 3.874, 22.996], [7.578, 0.376, 21.413], [8.959, 9.348, 18.845], [7.534, 2.128, 23.372], [7.58, 7.375, 21.413], [1.927, 3.876, 19.246], [1.02, 5.681, 19.789], [6.165, 2.126, 21.898], [3.46, 5.364, 19.109], [3.952, 7.678, 18.201], [3.83, 9.099, 13.18], [2.328, 0.376, 21.409], [5.05, 0.376, 21.606], [8.831, 0.375, 22.996], [-0.201, 0.376, 21.602], [0.913, 5.628, 21.892], [2.272, 7.216, 19.3], [4.725, 2.125, 23.422], [6.166, 9.126, 21.895], [7.67, 0.36, 19.257], [5.052, 7.375, 21.604], [8.828, 3.875, 22.999], [7.534, 9.128, 23.37], [7.722, 7.593, 19.181], [2.325, 3.876, 21.411], [9.975, 5.626, 23.42], [3.353, 3.488, 13.144], [8.874, 9.495, 15.83], [4.65, 2.202, 14.19], [0.926, 5.702, 15.553], [0.819, 8.556, 15.277], [9.266, 3.89, 12.428], [9.06, 2.955, 14.018], [8.852, 6.766, 14.714], [7.461, 7.913, 15.711], [6.246, 1.499, 13.638], [1.963, 7.215, 15.867], [3.059, 1.26, 15.211], [8.733, 0.011, 14.283], [2.16, 3.253, 14.96], [3.286, 7.035, 14.708], [4.529, 5.272, 16.347], [0.944, 0.151, 17.566], [-0.158, 7.725, 13.718], [3.574, 9.972, 15.96], [6.949, 10.406, 14.069]]}, "run_times": ["melt and quench of 2 cells with the learned potential PET-MAD, 64 runs (164 atoms): 2,065 to 4,685 s each on 4 vCPUs (AMD EPYC, Intel Xeon).", "r²SCAN relaxation, 128 runs (164 atoms): 97 to 764 s each on 16 vCPUs (AMD EPYC, Intel Xeon).", "HSE06 single point, 4 runs (164 atoms): 404 to 773 s each on 16 vCPUs (AMD EPYC, Intel Xeon)."]}